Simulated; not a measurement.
{"material": "amorphous Ti₀.₉Mg₀.₁O₁.₉ on 4H-SiC", "family": "amorphous insulators on GaN and silicon carbide", "design": {"channel": "4H-SiC", "host": "Ti", "guest": "Mg", "share": 0.1, "nitrogen": 0}, "what": "one cell of amorphous Ti₀.₉Mg₀.₁O₁.₉", "formula": "Mg4Ti33O70", "method": "Quenched from the melt with the learned potential PET-MAD, which also gave the vibrations, and relaxed with its cell in r²SCAN (our DFT code). The gap with vibrations is from one snapshot, so its difference from the gap at rest is noisy. A gap is at Γ. It passes over one filled level for every 20 anions, and up to as many empty ones that are spread over fewer than ten atoms. The number of empty levels that are passed over is 0 in r²SCAN, 0 in HSE06, and in dielectric-dependent PBE0 0 at rest and 1 in the snapshot. So those four gaps may not all end on the same level. With no empty level passed over in each, and the same filled ones, the gaps would be 3.38, 4.58, 5.02 and 4.77 eV. Our DFT code is version 0.2.0, and VASP is version 6.6.1, in our patched build r10. PET-MAD gives forces in two ways, as the gradient of its energy and by a quicker direct prediction, which needn't agree with it. This cell was quenched with the gradient, and the glasses in the method's own check against measurements with the direct forces. The optical permittivity is from r²SCAN in VASP.", "check_against_measurements": {"summary": "Barriers for holes were compared with 18 photoemission values from three groups, mostly of simple oxides on GaN. A change of insulator within one group's values was 0.63 eV off, against 1.03 eV for predicting no change, but among the metal oxides alone it was hardly better than predicting no change. Barriers for electrons failed the same check (1.6 eV off, no better than no change), and oxynitrides, the interface's own dipole and the other properties are unchecked.", "properties": {"barrier for holes": {"bar": "missed, with an error in a change of 0.63 eV, where 0.5 was allowed and predicting no change gives 1.03", "least_change_taken_as_resolved": "0.65 eV"}}, "failed": {"barrier for electrons": "an error in a change of 1.63 eV, against a bar of 0.50 and 1.60 for predicting no change"}}, "known_limit": "Against 12 measured cases on GaN and SiC, ten of this method's conduction edges were within about 0.8 eV, as often high as low. MgO's was about 3 eV too low, and that of an oxide of Al and Ti 1.5 eV too high. So a change in the barrier for electrons between insulators was no better than predicting none.", "caveats": ["By our own rule, a cell is partly crystallised if its cations' strongest Bragg peak is over half a perfect crystal's. Glassy ones have 0.15 to 0.4 of it, and some lie between.", "The hybrid's gaps of these glasses can miss those of real films by about 2 eV either way. Silica's is 9.9 eV against a measured 8.9 (Afanas'ev and Stesmans, 2000), and MgO's barriers on GaN are 2.3 eV for holes and 0.1 for electrons, against a measured 1.2 and 2.8 (Supardan and colleagues, 2019)."], "quench_ps": 14.7, "partly_crystallised": false, "density_g_cm3": 3.323, "optical_permittivity_zz": 4.619, "gap_ev": {"r2scan": 3.38, "hse06": 4.578, "dielectric_dependent_pbe0": 5.021, "dielectric_dependent_pbe0_with_vibrations": 4.866}, "cations": {"Mg": {"anions_around": 5.0, "median_bond_angstrom": 2.013}, "Ti": {"anions_around": 5.303, "median_bond_angstrom": 1.922}}, "largest_force_left_ev_angstrom": 0.051, "structure_from_learned_potential": {"lattice_angstrom": [[11.227, 0.0, 0.0], [0.0, 11.227, 0.0], [0.0, 0.0, 11.227]], "sites_fractional": [["Ti", 0.3617, 0.6838, 0.1539], ["Mg", 0.2479, 0.1427, 0.0709], ["Ti", 0.9422, 0.599, 0.2966], ["O", 0.8698, 0.2819, 0.0208], ["Ti", 0.4528, 0.3315, 0.0816], ["O", 0.7367, 0.8775, 0.4887], ["Ti", 0.233, 0.843, 0.8508], ["O", 0.2467, 0.8098, 0.1786], ["O", 0.332, 0.077, 0.5378], ["O", 0.96, 0.1609, 0.8155], ["O", 0.0967, 0.6829, 0.283], ["Ti", 0.2009, 0.5897, 0.3707], ["O", 0.205, 0.4637, 0.2585], ["O", 0.1286, 0.8206, 0.9714], ["O", 0.9062, 0.4631, 0.1972], ["O", 0.7937, 0.5126, 0.9604], ["O", 0.3421, 0.4317, 0.9722], ["O", 0.2522, 0.6661, 0.5095], ["Mg", 0.4304, 0.7243, 0.461], ["Ti", 0.8946, 0.2003, 0.666], ["Mg", 0.3927, 0.5888, 0.888], ["Ti", 0.0031, 0.6944, 0.7944], ["O", 0.7364, 0.2474, 0.2099], ["O", 0.6724, 0.4465, 0.6004], ["Ti", 0.6418, 0.8799, 0.6248], ["O", 0.2327, 0.6125, 0.0751], ["O", 0.9646, 0.6518, 0.1117], ["Ti", 0.3035, 0.3322, 0.3295], ["Ti", 0.7592, 0.3771, 0.4757], ["O", 0.446, 0.4415, 0.2117], ["O", 0.4759, 0.0457, 0.8056], ["Ti", 0.5953, 0.5687, 0.6683], ["O", 0.6025, 0.9459, 0.9918], ["O", 0.9908, 0.1607, 0.1723], ["O", 0.8271, 0.5472, 0.4451], ["O", 0.7056, 0.2206, 0.4542], ["Ti", 0.5952, 0.2184, 0.3126], ["O", 0.1598, 0.741, 0.7528], ["Ti", 0.8899, 0.2933, 0.2223], ["Ti", 0.0883, 0.7661, 0.1216], ["O", 0.4764, 0.6323, 0.0397], ["O", 0.5835, 0.401, 0.0091], ["O", 0.082, 0.1562, 0.6287], ["O", 0.0782, 0.4042, 0.0389], ["Ti", 0.9429, 0.508, 0.026], ["Ti", 0.5215, 0.8048, 0.9976], ["O", 0.012, 0.8933, 0.1798], ["O", 0.6633, 0.5653, 0.1638], ["O", 0.6282, 0.17, 0.9066], ["O", 0.5342, 0.2037, 0.1415], ["Ti", 0.3621, 0.3306, 0.8226], ["O", 0.8947, 0.7976, 0.8596], ["O", 0.8487, 0.0133, 0.9826], ["O", 0.0478, 0.5324, 0.4228], ["O", 0.2315, 0.2576, 0.7773], ["O", 0.9017, 0.3591, 0.6013], ["O", 0.7022, 0.9153, 0.7724], ["O", 0.6751, 0.7394, 0.9725], ["O", 0.1138, 0.1319, 0.964], ["O", 0.3728, 0.0129, 0.0578], ["Ti", 0.9881, 0.5007, 0.5764], ["O", 0.2874, 0.2918, 0.1554], ["O", 0.0923, 0.0108, 0.4189], ["Ti", 0.2181, 0.4442, 0.0913], ["Ti", 0.1763, 0.1181, 0.5008], ["Ti", 0.332, 0.9455, 0.2055], ["O", 0.1909, 0.241, 0.3965], ["O", 0.3865, 0.7821, 0.8896], ["O", 0.8633, 0.0769, 0.5685], ["O", 0.8927, 0.3196, 0.3754], ["O", 0.6363, 0.4067, 0.3582], ["O", 0.3754, 0.6408, 0.3083], ["Ti", 0.4644, 0.0078, 0.4797], ["Ti", 0.0263, 0.026, 0.269], ["Ti", 0.2913, 0.5295, 0.6004], ["Ti", 0.7462, 0.6999, 0.4483], ["O", 0.4888, 0.2819, 0.73], ["O", 0.2066, 0.9899, 0.7871], ["O", 0.851, 0.7288, 0.3254], ["O", 0.4567, 0.5967, 0.5908], ["O", 0.0162, 0.5723, 0.8929], ["O", 0.3909, 0.221, 0.9561], ["O", 0.5922, 0.0609, 0.3618], ["O", 0.5692, 0.5691, 0.83], ["O", 0.6797, 0.7049, 0.6192], ["Ti", 0.6456, 0.5604, 0.9924], ["Ti", 0.7616, 0.0505, 0.4466], ["Mg", 0.6952, 0.2647, 0.0358], ["Ti", 0.1309, 0.1324, 0.7942], ["O", 0.132, 0.4839, 0.6365], ["O", 0.4409, 0.249, 0.3622], ["O", 0.7439, 0.217, 0.7134], ["O", 0.4887, 0.8592, 0.5609], ["O", 0.3949, 0.9241, 0.3579], ["O", 0.9389, 0.6324, 0.6582], ["Ti", 0.9469, 0.1439, 0.9916], ["Ti", 0.7682, 0.8832, 0.9156], ["O", 0.6024, 0.0469, 0.5948], ["O", 0.2039, 0.0435, 0.2156], ["Ti", 0.5679, 0.5314, 0.2812], ["O", 0.8657, 0.0372, 0.3306], ["Ti", 0.4973, 0.0787, 0.9559], ["Ti", 0.593, 0.1594, 0.7409], ["O", 0.6016, 0.6661, 0.3879], ["O", 0.4641, 0.8213, 0.1492], ["O", 0.3389, 0.4847, 0.7549], ["O", 0.3001, 0.4484, 0.4599]]}, "structure_after_r2scan": {"lattice_angstrom": [[11.166, 0.133, 0.035], [0.133, 11.138, -0.311], [0.035, -0.311, 11.249]], "sites_fractional": [["Ti", 0.3625, 0.6846, 0.1601], ["Mg", 0.2522, 0.1479, 0.0636], ["Ti", 0.953, 0.6069, 0.2794], ["O", 0.8761, 0.2929, 0.019], ["Ti", 0.4564, 0.3354, 0.0826], ["O", 0.7384, 0.8739, 0.4944], ["Ti", 0.2352, 0.8209, 0.8376], ["O", 0.2492, 0.8173, 0.1552], ["O", 0.3349, 0.0941, 0.544], ["O", 0.9633, 0.1603, 0.8132], ["O", 0.0997, 0.6977, 0.2779], ["Ti", 0.1974, 0.6083, 0.3814], ["O", 0.1975, 0.4718, 0.2635], ["O", 0.1189, 0.7902, 0.9457], ["O", 0.9065, 0.4605, 0.1945], ["O", 0.7943, 0.5077, 0.9532], ["O", 0.3444, 0.4306, 0.9744], ["O", 0.2385, 0.6859, 0.5214], ["Mg", 0.4226, 0.7194, 0.4776], ["Ti", 0.8977, 0.2052, 0.6655], ["Mg", 0.3885, 0.5847, 0.8917], ["Ti", 0.0138, 0.679, 0.8161], ["O", 0.7437, 0.2362, 0.2088], ["O", 0.6472, 0.44, 0.5989], ["Ti", 0.6397, 0.8864, 0.6277], ["O", 0.2326, 0.6123, 0.0779], ["O", 0.9749, 0.6358, 0.1055], ["Ti", 0.3008, 0.3495, 0.339], ["Ti", 0.7537, 0.3774, 0.4838], ["O", 0.4418, 0.4671, 0.208], ["O", 0.4867, 0.0369, 0.8003], ["Ti", 0.5836, 0.5734, 0.6732], ["O", 0.609, 0.9457, 0.9952], ["O", 0.9897, 0.1591, 0.1672], ["O", 0.8134, 0.5485, 0.4783], ["O", 0.7086, 0.2196, 0.4525], ["Ti", 0.5975, 0.2181, 0.3109], ["O", 0.1876, 0.6905, 0.7491], ["Ti", 0.8916, 0.2936, 0.2271], ["Ti", 0.0941, 0.7536, 0.1111], ["O", 0.4761, 0.6353, 0.0394], ["O", 0.5876, 0.4003, 0.0131], ["O", 0.0833, 0.1565, 0.6258], ["O", 0.0882, 0.3875, 0.0369], ["Ti", 0.9397, 0.4781, 0.0214], ["Ti", 0.5191, 0.8084, 0.0057], ["O", 0.0153, 0.8894, 0.1642], ["O", 0.6698, 0.5723, 0.1613], ["O", 0.6349, 0.1664, 0.9082], ["O", 0.539, 0.2087, 0.1418], ["Ti", 0.3581, 0.326, 0.8243], ["O", 0.8921, 0.7794, 0.8766], ["O", 0.8529, 0.0183, 0.9787], ["O", 0.0361, 0.556, 0.4202], ["O", 0.2347, 0.2373, 0.7837], ["O", 0.8933, 0.3643, 0.6046], ["O", 0.7137, 0.9166, 0.7721], ["O", 0.6712, 0.7378, 0.9717], ["O", 0.1177, 0.1156, 0.9574], ["O", 0.3818, 0.012, 0.0529], ["Ti", 0.9758, 0.5071, 0.57], ["O", 0.2952, 0.2974, 0.1592], ["O", 0.1011, 0.0164, 0.4058], ["Ti", 0.2195, 0.443, 0.0981], ["Ti", 0.1807, 0.126, 0.4955], ["Ti", 0.3316, 0.9539, 0.1967], ["O", 0.194, 0.2532, 0.4015], ["O", 0.3873, 0.7812, 0.892], ["O", 0.8658, 0.0794, 0.5653], ["O", 0.8964, 0.3276, 0.3793], ["O", 0.6459, 0.4039, 0.3491], ["O", 0.3541, 0.6669, 0.3187], ["Ti", 0.464, 0.0148, 0.4763], ["Ti", 0.0284, 0.0246, 0.2594], ["Ti", 0.2676, 0.5501, 0.6218], ["Ti", 0.7395, 0.6948, 0.4559], ["O", 0.4904, 0.2791, 0.736], ["O", 0.1952, 0.9619, 0.7698], ["O", 0.8396, 0.7139, 0.3257], ["O", 0.4395, 0.6116, 0.6137], ["O", 0.016, 0.5452, 0.8893], ["O", 0.3953, 0.2194, 0.9578], ["O", 0.5931, 0.0601, 0.3614], ["O", 0.5642, 0.562, 0.8327], ["O", 0.6666, 0.7093, 0.624], ["Ti", 0.6469, 0.5616, 0.9909], ["Ti", 0.7624, 0.0472, 0.4444], ["Mg", 0.701, 0.263, 0.0391], ["Ti", 0.1311, 0.1155, 0.7861], ["O", 0.1246, 0.4726, 0.6217], ["O", 0.4462, 0.2668, 0.3598], ["O", 0.7471, 0.2239, 0.7183], ["O", 0.4859, 0.8693, 0.5517], ["O", 0.3814, 0.9524, 0.3518], ["O", 0.9485, 0.6369, 0.6698], ["Ti", 0.9532, 0.1437, 0.9872], ["Ti", 0.7684, 0.8821, 0.9176], ["O", 0.6086, 0.0524, 0.5944], ["O", 0.1997, 0.0511, 0.2003], ["Ti", 0.5784, 0.5302, 0.2775], ["O", 0.8678, 0.0323, 0.3271], ["Ti", 0.5048, 0.0767, 0.9513], ["Ti", 0.6, 0.1593, 0.7429], ["O", 0.592, 0.659, 0.3956], ["O", 0.4682, 0.8223, 0.1605], ["O", 0.3279, 0.4765, 0.757], ["O", 0.2979, 0.4728, 0.4628]]}, "run_times": ["r²SCAN and HSE06 on the channel's crystal in our DFT code (8 atoms): 8 s on 16 vCPUs (Intel Xeon).", "melt and quench of the insulator on the channel with PET-MAD, 10 runs (279 atoms): 1,366 to 5,157 s each on 16 vCPUs (AMD EPYC).", "r²SCAN relaxation of the stack in our DFT code, 10 runs (375 atoms): 208 to 536 s each on 16 vCPUs (Intel Xeon).", "melt, quench and vibrations of the glass with PET-MAD, on its energy's gradient, 6 runs (107 atoms): 3,519 to 4,189 s each on 4 vCPUs (AMD EPYC).", "r²SCAN relaxation of the glass in our DFT code, 6 runs (107 atoms): 261 to 905 s each on 16 vCPUs (AMD EPYC, Intel Xeon).", "levels of the glass in our DFT code, once with HSE06 and twice with dielectric-dependent PBE0, 6 runs (107 atoms): 332 to 819 s each on 16 vCPUs (AMD EPYC, Intel Xeon)."]}